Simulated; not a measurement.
{"formula": "C", "space_group": "Fd-3m", "property": "point defect", "of": {"defect": "Cu on C's site"}, "method": {"name": "HSE06 supercell at one k-point, with the atoms relaxed from where r²SCAN left them after a search in PBEsol, and corrected for its size, with r²SCAN's changes of energy in a larger supercell of 280 atoms", "program": "VASP 6.6.1, with our DFT code for the band gap and the permittivities, and pydefect 0.10.1 for the correction", "known_error": "Twelve levels of V to Ni in five semiconductors, none an oxide or halide, lay 0.2 eV too near the valence band on average and up to 0.75; those tests had no larger supercell and no relaxation in the hybrid. This method failed a later check on 3d metals on a host atom's site, though it would have passed without the cases in Ge. It missed 10 of 29 measured levels, and we allowed at most a fifth. With each missed one put at a band edge, it was off by 22% of the gap on average, and a guess of mid-gap by 22%. That leaves out 16 more, which it hadn't settled or hadn't been run for. Of the 14 in hosts other than Ge it missed 1, and was off by 9%, against that guess's 22%."}, "notes": ["Each charge's spin was chosen at a k-point that splits degenerate levels, and in PBEsol unless another came close there, so a higher one may be the true one. Only the nearest neighbours are listed, so longer bonds may be left out.", "The remaining notes are on the crystal's structure and ground state.", "A real form can lie above another if it is made at high pressure or temperature. DFT can also misrank two forms, as r²SCAN puts rutile above anatase, and hcp Co above bcc.", "The gap in r²SCAN is typically 20 to 30% too narrow, by our tests."], "caution": "Some of these results are doubtful; see the notes after them.", "structure": {"origin_choice": 2, "cell": {"a": 3.56}, "sites": [["C", "8a", 0.125, 0.125, 0.125]], "relaxed_in": "r²SCAN", "starting_structure": "a measured one from the Crystallography Open Database"}, "values": {"host_band_gap_eV": 5.3, "stable_charges": [2, 1, 0, -1, -2], "transition_levels": [{"charges": "+2/+1", "above_valence_band_eV": 0.03, "below_conduction_band_eV": 5.28}, {"charges": "+1/0", "above_valence_band_eV": 1.25, "below_conduction_band_eV": 4.05}, {"charges": "0/-1", "above_valence_band_eV": 2.36, "below_conduction_band_eV": 2.94}, {"charges": "-1/-2", "above_valence_band_eV": 4.05, "below_conduction_band_eV": 1.25}], "capture_of_a_carrier": {"charge_before": 0, "captures": "electron", "zero_phonon_line_eV": 2.94, "relaxation_energy_eV": 0.17, "mean_phonon_energy_meV": 99, "huang_rhys_factor": 1.7, "classical_barrier_to_nonradiative_capture_eV": 11.13, "emission_peak_if_radiative_eV": 2.77, "emission_width_at_300_K_eV": 0.31}}, "ground_state": {"method": "r²SCAN", "program": "our DFT code", "energy_above_hull_meV_per_atom": 113, "magnetic_order": "none"}, "notes_on_the_results": {"notes": ["Charges from +3 to −3 were calculated, in a supercell of 128 atoms whose images lie 10.1 Å apart. There, at one mean-value k-point, away from Γ, VASP relaxed 21 defect structures with PBEsol, and then, with r²SCAN, the best at each charge that the defect held. A relaxation stops, often at its first step in the second functional, once it is predicted to gain under 4 meV more in the first or 8 meV in the second, and that gain is counted. One that runs out of steps may have up to 50 meV left. The size correction (after Kumagai and Oba) uses a static permittivity of 5.8.", "VASP then relaxed the perfect cell and seven of the defect's structures in HSE06, on the same lattice. The perfect cell's atoms hardly moved. The valence-band top is the perfect cell's highest level, moved by r²SCAN's step from its k-point to the true top, and the gap of 5.3 eV is HSE06's by our DFT code.", "With r²SCAN, VASP also relaxed the states that are stable or nearly so in a larger supercell, of 280 atoms whose images lie 12.8 Å apart, and corrected them likewise. That changed their energies by −0.03 eV at +2, +0.08 eV at +1, +0.03 eV at 0, −0.07 eV at −1 and −0.25 eV at −2. HSE06 wasn't run in that cell, and its energies at those charges are given the same changes. A still larger cell might move a level by up to as much again, either way.", "As the Fermi level rises through the gap, the defect's charge goes from +2 to +1, then 0, then −1, then −2. (+2/+1) lies 0.03 eV above the valence-band top and 5.28 eV below the conduction-band bottom. (+1/0) lies 1.25 eV above the valence-band top and 4.05 eV below the conduction-band bottom. (0/−1) lies 2.36 eV above the valence-band top and 2.94 eV below the conduction-band bottom. (−1/−2) lies 4.05 eV above the valence-band top and 1.25 eV below the conduction-band bottom.", "Counting from the valence-band top, the study from r²SCAN's energies, in the same gap, has (+2/+1) at 0.29 eV; (+1/0) at 1.42 eV; (0/−1) at 2.55 eV; (−1/−2) at 4.15 eV.", "At a charge of −2, with one unpaired electron and 43% of the atoms' spin on one Cu, it has 4 C at 1.78 Å, where C had 4 C at 1.54 Å. At a charge of −1, with two unpaired electrons and 37% of the atoms' spin on one Cu, it has 4 C at 1.76 to 1.80 Å, where C had 4 C at 1.54 Å. At a charge of 0, with one unpaired electron and 70% of the atoms' spin on one Cu and two C, it has 4 C at 1.73 to 1.83 Å, where C had 4 C at 1.54 Å. At a charge of +1, with two unpaired electrons and 64% of the atoms' spin on one Cu and two C, it has 4 C at 1.80 Å, where C had 4 C at 1.54 Å. At a charge of +2, with one unpaired electron and 68% of the atoms' spin on one Cu and two C, it has 4 C at 1.80 to 1.83 Å, where C had 4 C at 1.54 Å.", "The defect's own relaxation in HSE06 gained 0.02 eV at +3, 0.01 eV at +2, 0.01 eV at +1, 0.01 eV at 0, 0.01 eV at −1, 0.01 eV at −2 and 0.02 eV at −3.", "At a charge of 0 the defect can capture an electron from the conduction-band bottom, which frees 2.94 eV. The atoms then move, by 0.8 amu^½ Å in mass-weighted distance, and give 0.17 eV to phonons, so the emission peaks at 2.77 eV. By the forces that set off that motion, the phonons' mean energy is 99 meV, and so the Huang–Rhys factor is 1.7. That makes the band 0.31 eV wide at half its height in the cold, and 0.31 eV at 300 K. The two states' parabolas cross 11.1 eV up, which is the classical barrier to capture without light. Any error in HSE06's gap passes into these energies. Stiff modes rule the phonons' mean energy, so the Huang–Rhys factor is a lower bound. This isn't the light of a transition within Cu's own d or f shells, which wasn't calculated. In our one test, HSE06 put the emission of C in GaN 0.6 eV too low.", "Where Cu has a partly filled d or f shell, its levels are less sure, since its starting structures and spins come from semilocal functionals, and a hybrid too can misplace such a shell. That near the valence-band top, and at so high a charge, (+2/+1) may not lie in the gap at all, given the error of the correction for the cell's size.", "In r²SCAN another spin lay about as low at a charge of +1. The hybrid may not have been run with that spin, so such a charge may be more stable than it seems here.", "HSE06 often makes so wide a gap too narrow, by a few tenths of an eV or, in the widest, by over 2 eV, so levels may lie further from one edge or both than is given, and one just inside the true gap may be missed.", "The functionals r²SCAN, HSE06 and DD-RSH-CAM agree that this defect can turn positive (a donor level) or negative (an acceptor level), and that it is stable at a charge of +2, +1, 0, −1 and −2. A level counts here however deep it is, and needn't dope the crystal. Of the levels that can be compared, (+2/+1) differs most: r²SCAN, HSE06 and DD-RSH-CAM put it 5%, 1% and 4% of the way up their gaps, and differ by 4% of the gap. These results aren't independent: each hybrid starts from r²SCAN's structures and spins and tries no other charge, and r²SCAN takes HSE06's band edges.", "Across a series of dopants on C's site in this crystal, r²SCAN, HSE06 and DD-RSH-CAM agree on the trend of the levels that all three give as values. Among 16 dopants, 226 pairs of those levels have the same charges and lie at least 5% of the gap apart in some functional, and all three put 226 of these pairs in the same order. That leaves out any level that one of them doesn't settle, on which they may agree less. On whether a dopant can turn positive, negative, both or neither anywhere in the gap, they agree for 14 of the 15 whose stable charges all three give.", "The remaining notes are on the crystal's structure and ground state.", "Another structure of this formula, a measured one (COD 1200018) in space group R-3m, whose strongest bonds, judged by their lengths, form layers, lies 113 meV per atom below the crystal."]}, "run_times": {"this_property": ["Our DFT code, r²SCAN single point (2 atoms, 9×9×9 k-mesh): 3 s on 4 vCPUs (AMD EPYC).", "Our DFT code, HSE06 single point with band energies (2 atoms, 432 k-points, bands at 2 k-points): 3 s on 16 vCPUs (Intel Xeon).", "Our DFT code, r²SCAN single point with band energies (2 atoms, 12×12×12 k-mesh, bands at 4 k-points): 2 s on 4 vCPUs (AMD EPYC).", "Our DFT code, r²SCAN DFPT Γ-point phonons, permittivity and Born charges with their ground state (2 atoms, 9×9×9 k-mesh, further k-points of its own for the field's response): 4 s on 4 vCPUs (AMD EPYC).", "pydefect, finite-size charge corrections, 38 runs: 2 to 4 s each on 4 vCPUs, summing to 1.8 min.", "Its runs, timed or not, include those on the perfect crystal, and the semilocal search for the defect's structures."]}}